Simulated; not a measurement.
{"formula": "Au3Sb2", "space_group": "R-3m", "property": "optical response and colour of a metal", "method": {"name": "r²SCAN", "program": "dft", "known_error": "In our tests on 21 metals, its reflectance near 633 nm missed the measured one by 4 percentage points in the median, but by 19 to 28 in copper, TiN and AuAl₂, and in an earlier test by 38 in VN."}, "notes": ["The spectrum is that of independent particles, without local fields or spin–orbit coupling. The free electrons' damping isn't calculated, but taken as 0.1 eV. The transitions between bands are smeared by 0.1 eV, and their lifetimes, which would smooth peaks and dips, are left out.", "A reflectance is a flat surface's at normal incidence, and the colour is that of its mirror reflection in daylight. They and ε are means over polarisations. The film is free-standing and has that mean ε, and the sunlight is AM1.5G. The sphere is far smaller than the wavelength, and a value for a range is a mean over photon energy.", "r²SCAN puts the filled d bands of Au too high, so any transitions from them begin too low, in a true metal by some tenths of an eV.", "The lowest plasmon is taken as the first energy at which ε₁ rises through zero with an ε₂ under 2, or under 5 if that zero is sharp. The strongest peak of energy loss can lie far higher. Over 8 eV ε₁ often grazes zero, so the plasmon can be many eV wide, and another zero could have counted. Its energy hasn't been tested against measurement."], "structure": {"cell": {"a": 4.027, "c": 23.973}, "sites": [["Au", "3a", 0, 0, 0], ["Au", "6c", 0, 0, 0.1987], ["Sb", "6c", 0, 0, 0.4038]], "relaxed_in": "r²SCAN", "starting_structure": "a calculated one from the Alexandria database"}, "values": {"unscreened_plasma_energy_of_free_electrons_eV": 7.91, "least_unscreened_plasma_energy_over_polarisations_eV": 7.05, "polarisation_of_plasmon_and_onset": "across c", "lowest_plasmon_eV": 9.72, "interband_onset_eV": null, "reflectance_percent": {"450 nm": 81, "550 nm": 84, "633 nm": 83, "650 nm": 82}, "permittivity_at_633_nm": {"ε1": -33, "ε2": 25}, "interband_ε2": {"0.5 eV": 103, "0.75 eV": 89, "1 eV": 61, "1.25 eV": 44, "1.5 eV": 35, "2 eV": 22, "3 eV": 6.7, "5 eV": 3.8}, "plasmonic_quality_−ε1/ε2_at_633_nm": 1.3, "colour_CIELAB": {"L*": 93, "a*": -1, "b*": 1, "C*": 2}, "sunlight_absorbed_by_an_opaque_piece_percent": 17, "daylight_through_a_10_nm_film_percent": 15, "width_of_hyperbolic_range_eV": 0.0, "absorption_of_a_small_sphere_in_water_um2_per_um3": {"400 to 700 nm": 7.2, "700 to 1350 nm": 1.8}, "mean_interband_ε2_from_800_to_2500_nm": 64}, "ground_state": {"method": "r²SCAN", "program": "dft", "energy_above_hull_meV_per_atom": 33, "magnetic_order": "none"}, "notes_on_the_results": {"notes": ["The free electrons' plasma energy is 7.91 eV (8.3 across c and 7.1 along c). The plasmon is given for light polarised across c, where the crystal conducts best. With the transitions between bands, the lowest plasmon lies at 9.72 eV, where that polarisation's ε₁ rises through zero and ε₂, with the free electrons' part, is 1.6.", "For light polarised across c, the ε₂ of the transitions between bands is already over 1 at 0.3 eV, the lowest energy that is looked at, so no onset is given. A clear window, in which it stays under 1 just above the plasmon, is looked for only where the plasmon lies under 5 eV.", "The absorption of a small sphere of it in water has no strong, clear peak between 0.5 and 5 eV, but rises to 137 μm² per μm³ by 5 eV. The sphere's plasmon needs ε₁ near −3.5 and a small ε₂."]}, "run_times": {"this_property": ["r²SCAN single point with independent-particle optics (5 atoms, 578 k-points, 289-point k-mesh for the optics, 78 bands, k·p interpolation between the k-points): 52 s on 4 vCPUs (AMD EPYC)."]}}